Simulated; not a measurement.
{"formula": "BaW2O6", "space_group": "C2/m", "property": "infrared spectrum", "method": {"name": "r²SCAN+U (U = 3 eV on W), from the harmonic vibrations at Γ and the Born charges, with those charges from Berry phases, and with the electronic permittivity in HSE06", "program": "dft", "known_error": "In our tests of r²SCAN on 200 measured infrared and Raman lines of 41 crystals, half of the frequencies were within 1.6% and nine in ten within 7%, soft ones worst, but no intensity was compared with a measurement; none of those tests was on a magnet."}, "notes": ["In our tests HSE06's electronic permittivity was 5% below the measured one in MnO, and 7 to 25% below PBEsol+U's in four oxides.", "By symmetry, the optical modes are 6Ag + 6Bg, seen in Raman spectra alone; and 5Au + 7Bu, seen in infrared spectra alone.", "The lines are at their harmonic, transverse frequencies. Stability away from Γ wasn't calculated. Intensities are areas, averaged over directions and for a mole of the formula as it's written. A relative one has the largest as 100, and is null where symmetry forbids the line. Brackets give the direction of the field that is absorbed. Only the main shares of the kinetic energy are given. A line with no motion named may still stretch bonds.", "The values leave out spin–orbit coupling.", "The remaining notes are on the crystal's structure and ground state.", "The gap in r²SCAN+U may be too narrow, but a U on Mo or W can also open a gap in a crystal that is really a metal.", "The magnetic orders were compared without spin–orbit coupling, which is strong on W, and can change which is lowest.", "r²SCAN+U can choose the wrong magnetic order, or give one to a crystal that really has none.", "A U can give moments to a compound with one d electron that really has none, as it does the metal SrVO₃, and VO₂, whose ions really pair."], "caution": "Some of these results are doubtful; see the notes after them.", "values": {"infrared_active_lines": 12, "strongest_line_cm-1": 379, "its_intensity_km_per_mol": 2243, "total_intensity_km_per_mol": 8379, "highest_polar_longitudinal_frequency_cm-1": 766, "lines": [{"frequency_cm-1": 81, "symmetry": "Bu (⊥ b)", "relative_intensity": 4, "raman_active": false, "kinetic_energy": "Ba 76%, W 16%"}, {"frequency_cm-1": 89, "symmetry": "Bg", "relative_intensity": null, "raman_active": true, "kinetic_energy": "W 94%"}, {"frequency_cm-1": 91, "symmetry": "Au (∥ b)", "relative_intensity": 1, "raman_active": false, "kinetic_energy": "Ba 77%, W 19%"}, {"frequency_cm-1": 100, "symmetry": "Bu (⊥ b)", "relative_intensity": 6, "raman_active": false, "kinetic_energy": "Ba 67%, O 23%"}, {"frequency_cm-1": 165, "symmetry": "Ag", "relative_intensity": null, "raman_active": true, "kinetic_energy": "O 100%"}, {"frequency_cm-1": 180, "symmetry": "Bg", "relative_intensity": null, "raman_active": true, "kinetic_energy": "O 65%, W 35%"}, {"frequency_cm-1": 208, "symmetry": "Bu (⊥ b)", "relative_intensity": 0, "raman_active": false, "kinetic_energy": "O 78%"}, {"frequency_cm-1": 242, "symmetry": "Ag", "relative_intensity": null, "raman_active": true, "kinetic_energy": "W 83%, O 17%"}, {"frequency_cm-1": 258, "symmetry": "Bg", "relative_intensity": null, "raman_active": true, "kinetic_energy": "W 64%, O 36%"}, {"frequency_cm-1": 263, "symmetry": "Bu (⊥ b)", "relative_intensity": 23, "raman_active": false, "kinetic_energy": "O 86%"}, {"frequency_cm-1": 281, "symmetry": "Ag", "relative_intensity": null, "raman_active": true, "kinetic_energy": "O 86%"}, {"frequency_cm-1": 300, "symmetry": "Au (∥ b)", "relative_intensity": 15, "raman_active": false, "kinetic_energy": "O 92%"}, {"frequency_cm-1": 379, "symmetry": "Au (∥ b)", "relative_intensity": 100, "raman_active": false, "kinetic_energy": "O 89%", "motion": "stretches W–O"}, {"frequency_cm-1": 421, "symmetry": "Bu (⊥ b)", "relative_intensity": 24, "raman_active": false, "kinetic_energy": "O 93%", "motion": "stretches W–O"}, {"frequency_cm-1": 483, "symmetry": "Bg", "relative_intensity": null, "raman_active": true, "kinetic_energy": "O 99%", "motion": "stretches W–O"}, {"frequency_cm-1": 513, "symmetry": "Bu (⊥ b)", "relative_intensity": 80, "raman_active": false, "kinetic_energy": "O 93%", "motion": "stretches W–O"}, {"frequency_cm-1": 524, "symmetry": "Au (∥ b)", "relative_intensity": 37, "raman_active": false, "kinetic_energy": "O 99%", "motion": "stretches W–O"}, {"frequency_cm-1": 526, "symmetry": "Ag", "relative_intensity": null, "raman_active": true, "kinetic_energy": "O 100%", "motion": "stretches W–O"}, {"frequency_cm-1": 533, "symmetry": "Bg", "relative_intensity": null, "raman_active": true, "kinetic_energy": "O 99%", "motion": "stretches W–O"}, {"frequency_cm-1": 603, "symmetry": "Bu (⊥ b)", "relative_intensity": 82, "raman_active": false, "kinetic_energy": "O 87%", "motion": "stretches W–O"}, {"frequency_cm-1": 642, "symmetry": "Ag", "relative_intensity": null, "raman_active": true, "kinetic_energy": "O 97%", "motion": "stretches W–O"}, {"frequency_cm-1": 644, "symmetry": "Bg", "relative_intensity": null, "raman_active": true, "kinetic_energy": "O 95%", "motion": "stretches W–O"}, {"frequency_cm-1": 734, "symmetry": "Ag", "relative_intensity": null, "raman_active": true, "kinetic_energy": "O 100%", "motion": "stretches W–O"}, {"frequency_cm-1": 762, "symmetry": "Au (∥ b)", "relative_intensity": 0, "raman_active": false, "kinetic_energy": "O 100%", "motion": "stretches W–O"}]}, "structure": {"cell": {"a": 5.131, "b": 9.695, "c": 5.674, "beta": 92.83}, "sites": [["Ba", "2a", 0, 0, 0], ["W", "4h", 0, 0.3424, 0.5], ["O", "4i", 0.3948, 0, 0.697], ["O", "8j", 0.1922, 0.1902, 0.3121]], "relaxed_in": "r²SCAN+U (U = 3 eV on W)", "starting_structure": "a calculated one from the Alexandria database"}, "ground_state": {"method": "r²SCAN+U", "program": "dft", "energy_above_hull_meV_per_atom": 68, "magnetic_order": "ferromagnetic", "kind_of_order_is_decided_in_this_method": false}, "notes_on_the_results": {"notes": ["The second strongest line, at 603 cm⁻¹, is 82% as strong as the strongest, so a small error could make them change places.", "The Born charges, as means over directions and each element's atoms, are 2.94 for Ba, 5.32 for W and −2.26 for O.", "The remaining notes are on the crystal's structure and ground state.", "One compound that might be among its lowest competing phases, W₈O₂₁ (from the Materials Project, space group Pbam, with 116 atoms in its primitive cell), went uncalculated, so the energy above the hull may be too low.", "The magnetic order is undecided, since the lowest states are too close to rank with confidence.", "The gap depends on the order: in r²SCAN+U and on the same k-points, another state, with opposed spins and no net moment, has a gap that is 0.10 eV wider.", "A U works against bonds between atoms of Mo or W, and favours moments in their place: in our tests with r²SCAN, it removed the pairs of MoO₂'s measured structure, and took the real La₂Mo₂O₇ from 9 to 67 meV per atom above the hull. Here such atoms have moments and lie near enough to bond, so those moments, the structure and any gap may be false, and the crystal may seem more stable than it is."]}, "run_times": {"this_property": ["r²SCAN+U finite-difference Γ-point phonons with their ground state (9 atoms, 108 k-points, spin-polarised): 3.9 min on 16 vCPUs (AMD EPYC).", "r²SCAN+U single point with Berry-phase polarisation, 4 runs (9 atoms, 180 k-points, spin-polarised): 58 to 75 s each on 4 vCPUs (AMD EPYC), summing to 4.7 min.", "r²SCAN+U single point with Berry-phase polarisation, 12 runs (9 atoms, 180 k-points, spin-polarised): 28 to 53 s each on 16 vCPUs (AMD EPYC), summing to 7.3 min.", "HSE06 single point (9 atoms, 36 k-points, spin-polarised): 47 s on 16 vCPUs (AMD EPYC).", "HSE06 DFPT permittivity and Born charges with their ground state (9 atoms, 36 k-points, spin-polarised): 13 min on 16 vCPUs (AMD EPYC).", "Together these used 6.9 vCPU-hours."]}}